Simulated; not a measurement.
{"formula": "Rh5Al2As", "space_group": "Pbam", "property": "orbital make-up of the electronic states", "method": {"name": "r²SCAN, with Löwdin's projections of the states", "program": "our DFT code", "known_error": "In our tests on 61 crystals, our DFT code and VASP agreed within 0.05 eV on a centre and 1 point on a share nine times in ten, but another choice of orbitals often changes a share by 10 to 60% of itself, and typically moves a centre by 0.1 eV, or by 0.3 for an early metal's d and 0.7 for a metal's p."}, "notes": ["Our DFT code projects the states on free atoms' orbitals, made orthogonal by Löwdin's method, and our own script averages over energy, so counts and shares are approximate.", "A shell's centre is the mean energy of the middle 80% of its filled states, over all its element's atoms, and its marks are the means around their 10% and 90% points. Its count includes its share of the bonds, so a formally empty shell has one too.", "Energies are from the Fermi level, and states are counted down to −12 eV, or −17 for Al 3p, As 4s and As 4p. A shell may have gaps between its marks, so its centre is a mean and needn't be a level. Weight in a distant band can pull a mark far out, and the centre too.", "Densities of states are of both spins, and are converged to about 5%, except beside narrow peaks and in dips. Those at the Fermi level are averaged over about 0.1 eV, so beside a steep edge they take in its tail.", "The rest of the states lies in shells that aren't named, such as most elements' outer s, or in no orbital, as between the atoms. Most metals' empty p shells aren't projected on, so their neighbours' counts and shares take in part of that weight."], "structure": {"cell": {"a": 5.365, "b": 10.124, "c": 4.038}, "sites": [["Rh", "2a", 0, 0, 0], ["Rh", "4g", 0.1327, 0.2738, 0], ["Rh", "4h", 0.1681, 0.6051, 0.5], ["Al", "4h", 0.1216, 0.8532, 0.5], ["As", "2c", 0, 0.5, 0]], "relaxed_in": "r²SCAN", "starting_structure": "a calculated one, made by putting other elements into a structure from the Materials Project or the Crystallography Open Database and relaxing it with the learned potential PET-OMat"}, "values": {"filled_shells": {"Rh 4d": {"electrons_per_atom": 8.4, "centre_eV": -2.86, "lower_mark_eV": -5.4, "upper_mark_eV": -1.0}, "Al 3p": {"electrons_per_atom": 2.0, "centre_eV": -4.17, "lower_mark_eV": -7.2, "upper_mark_eV": -1.5}, "As 4s": {"electrons_per_atom": 1.5, "centre_eV": -12.9, "lower_mark_eV": -13.4, "upper_mark_eV": -7.5}, "As 4p": {"electrons_per_atom": 3.3, "centre_eV": -5.55, "lower_mark_eV": -7.5, "upper_mark_eV": -2.0}}, "states_at_the_fermi_level_per_eV_per_atom": 0.68, "mean_states_per_eV_per_atom_in_ranges_from_the_fermi_level": {"−1.5 to 0 eV": 0.84, "−0.3 to 0 eV": 0.5, "0 to 0.3 eV": 0.52, "0 to 1.5 eV": 0.39}, "shares_at_the_fermi_level_percent": {"Rh 4d": 91, "As 4p": 3, "Al 3p": 2, "the rest": 3}, "states_at_the_fermi_level_per_eV_per_atom_of_its_element": {"Rh 4d": 1.0, "Al 3p": 0.065, "As 4s": 0.025, "As 4p": 0.15}}, "ground_state": {"method": "r²SCAN", "program": "our DFT code", "energy_above_hull_meV_per_atom": 47, "magnetic_order": "none"}, "notes_on_the_results": {"notes": ["Within 1.5 eV of the Fermi level the density of states, per eV and atom and averaged over about 0.1 eV, is highest (1.45) at −1.25 eV. Within 1.5 eV of the Fermi level it is lowest (0.18) at +0.75 eV."]}, "run_times": {"this_property": ["Our DFT code, r²SCAN single point with density of states (16 atoms, 252 k-points, 1,344-point k-mesh for the density of states): 50 s on 16 vCPUs (AMD EPYC)."]}}